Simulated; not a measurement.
{"film": "amorphous InGaZnO₄ of low density (5.24 g/cm³)", "defect": "one H in an oxygen vacancy", "method": "Plane-wave PAW DFT in VASP 6.6.1, with the potentials In_d, Ga_d_GW, Zn, O and H, at 450 eV, in a periodic amorphous cell of about 72 metal atoms, made self-consistent at the one k-point (¼, ¼, ¼). Each run begins with a rough one in PBEsol, which in a charged cell gives a BRMIX warning, as it starts from neutral atoms. Every run is a single point at a structure that r²SCAN relaxed in our DFT code, in a cell that a learned potential had quenched. A defect's structure is a minimum from a search about one site. It needn't be the lowest there, nor its charge the stable one. The cell has one defect for about 100 O, and a uniform background cancels any charge. Its O are matched to the perfect film's by the least movement, which also names any vacant site, and a distance from the defect is from the nearest of that site and its H. r²SCAN and LAK are meta-GGAs, and HSE06 is a screened hybrid. A shift is a core electron's binding energy, as XPS sees it, less its element's mean in the perfect cell. An initial-state shift has no hole, and is that of the depth of r²SCAN's 1s level, for the metals too. A shift with the hole comes from the cost in total energy of taking an electron from one atom's O 1s, In 3d, Ga 2p or Zn 2p shell and out of the cell, while the valence electrons relax, without spin, and the atoms and the other core electrons are held. That cost less the 1s level's depth is set against its mean over eight O, or two atoms of that metal, drawn at random from the perfect cell, and the difference is added to the initial-state shift. A defect's cell is aligned with the perfect one on the levels of the half of the atoms that lie furthest from the defect. The atoms described are any hydroxyl's O, the nearest metal to any H on metal and, where electrons are trapped, the nearby metal or pair of metals whose spheres gain most s electrons in r²SCAN. Beside an H, those must also match the metals that hold the electrons in our DFT code. If that leaves no O or no metal, the most changed one is added, which is that within 4 Å whose 1s level the defect moves most, up or down. In, Ga and Zn count as bonded to O within 2.65, 2.35 and 2.5 Å, and to H within 2.45, 2.2 and 2.25, and H to O within 1.3.", "film's_making": "The film is modelled by 8 cubic, periodic and stoichiometric cells of 168 atoms, with no surface and no hydrogen of their own. A learned potential cooled each from a melt, at 10 K/ps from 1,900 to 700 K, in a swollen box that it then released, which left it less dense, with wider voids. r²SCAN relaxed the cells to zero pressure, though a cube keeps a shear stress of about 1 GPa, and aged them: it put a vacancy (neutral, and +2) or a proton at each O, or a hydride beside each metal atom, relaxed, undid that and relaxed again, and kept any form that was over 0.04 eV lower with no O–O or metal–metal bond. A wider search can still find lower ones. A sputtered or ALD film isn't made so, and its structure may differ.", "known_errors": "An initial-state shift can have the wrong sign beside a defect: in our first 450 or so defects, r²SCAN's hole added 0.4 to 1.0 eV at a hydroxyl, and took 0.3 to 1.0 eV from a metal with trapped electrons, 0.2 ± 0.1 from a hydride's metal and 0.1 ± 0.2 from an O beside a vacancy. Beside a charged defect that was alone, with no free carriers, the shifts would be roughly 0.2 eV higher for each positive charge and lower for each negative one, which can be 100% of them, and that isn't added. The few drawn atoms leave the zero of the shifts with a hole unsure by about 0.04 eV, or 8% of a shift of 0.5 eV. In five defects' cells, a cutoff of 600 eV or four k-points moved r²SCAN's shifts by at most 0.01 eV, or 2% of their mean size. Between gases, such shifts were within about 5% of those of PySCF with all electrons, though each metal had only two or three gases. No larger cell was tried, and no second code has repeated a film.", "lab_check": "Against hydroxyls' measured O 1s shifts in eight crystalline hydroxides and oxyhydroxides, r²SCAN's were 14% (0.16 eV) off on average, mostly too small, which passes our bar of 25%. LAK's and HSE06's were 12% off. In amorphous InGaZnO₄, ZnGa₂O₄ and ZnAl₂O₄, seven separations of O 1s from a metal's line, less the same in that metal's own oxide, were 92% (0.23 eV) off in r²SCAN, which misses that bar, though the sources themselves scatter by 0.1 to 0.3 eV. The shifts of metal–metal bonds in GaSe and InSe had the right sign and were 33% too small, but are too few for a test. No shift at a vacancy or a hydride was checked.", "series": "XPS shifts: single H atoms in oxygen vacancies in amorphous InGaZnO₄ of low density (5.24 g/cm³)", "cell": {"name": "cell 1, site 128", "atoms_with_no_defect": "In24 Ga24 Zn24 O96", "side_Å": 13.43, "film's_density_g/cm³": 5.24}, "charge": "+1", "hydrogen_is": "H on metal", "metals_about_the_vacant_site_in_the_perfect_film": "GaZn2", "atoms_within_4_Å_of_the_defect_or_described_below,_by_their_numbers_in_this_cell,_xyz_in_Å": "the vacant site: -0.09 0.22 -0.38; H 167: 0.00 0.00 0.00; Ga 46: -0.56 1.52 0.38; Zn 70: 0.48 -1.29 0.84; O 152: -1.11 1.77 -1.35; Zn 55: -0.30 0.44 -2.49; O 83: -0.02 -1.46 -2.32; O 98: 0.92 2.48 0.85; O 131: -0.09 -0.75 2.68; O 126: -1.75 1.68 1.74; O 92: -0.25 -3.04 0.35; O 86: 2.32 -1.88 0.85; O 129: 1.86 0.52 -3.11; Zn 50: -1.13 -2.82 -1.51; O 78: 3.39 0.80 0.25; Ga 27: 1.62 -1.40 -3.06; Ga 42: 2.51 2.08 1.68; O 104: -2.80 -2.12 1.04; O 75: 2.68 0.40 2.60; In 12: -1.67 0.40 3.45; Ga 41: 1.51 -0.65 3.53; In 15: 3.53 0.45 -1.80; O 138: -1.38 1.05 -3.99; Ga 47: 3.66 -0.70 1.41", "atoms": [{"line": "O 1s of atom 83", "is": "the most changed O within 4 Å", "neighbours_(and_how_many_O_each_metal_has)": "Ga at 1.80 Å (4 O), Zn at 1.93 Å (4 O), Zn at 1.93 Å (4 O)", "from_the_defect_Å": 2.57, "in_the_perfect_film": "Ga at 1.79 Å (4 O), Zn at 1.91 Å (4 O), Zn at 1.96 Å (4 O)", "moved_from_there_Å": 0.34, "initial-state_shift_in_r²SCAN_eV": 0.09, "of_which_the_change_from_the_perfect_film_eV": 0.45, "shift_with_the_hole_eV": {"r²SCAN": 0.3, "LAK": 0.29, "HSE06": 0.28}}, {"line": "Zn 2p of atom 70", "is": "the nearest metal to an H on metal", "neighbours": "O at 1.93, 1.96 and 2.00 Å; H at 1.62 Å; nearest metal Ga at 2.95 Å", "from_the_defect_Å": 1.62, "in_the_perfect_film": "O at 1.88, 1.97, 1.98 and 2.02 Å; nearest metal Ga at 2.98 Å", "moved_from_there_Å": 0.16, "initial-state_shift_in_r²SCAN_eV": 0.43, "of_which_the_change_from_the_perfect_film_eV": 0.87, "shift_with_the_hole_eV": {"r²SCAN": 0.15, "LAK": 0.16, "HSE06": 0.12}}], "other_atoms_within_4_Å": {"columns": "the atom (and its neighbours), its distance from the defect in Å, its initial-state shift in r²SCAN, and the change in that from the perfect film, in eV", "rows": ["Ga 46 (3 O and 1 H, was 4 O) 1.58 -0.04 0.70", "O 152 (InGaZn, was InGa2) 2.10 -0.35 0.23", "Zn 55 (4 O) 2.14 0.05 0.13", "O 98 (Ga2Zn) 2.76 -0.29 0.26", "O 131 (InGaZn) 2.78 0.06 0.11", "O 126 (In2Ga) 2.99 -0.21 0.23", "O 92 (GaZn3) 3.07 0.41 0.13", "O 86 (Ga2Zn) 3.11 -0.20 0.02", "O 129 (In2GaZn) 3.38 0.42 0.22", "Zn 50 (4 O) 3.39 -0.10 0.20", "O 78 (InGa2Zn) 3.49 -0.11 0.04", "Ga 27 (4 O) 3.57 0.05 0.22", "Ga 42 (5 O) 3.66 0.10 0.12", "O 104 (In2Ga) 3.67 -0.56 0.06", "O 75 (Ga3) 3.76 0.05 0.11", "In 12 (5 O) 3.85 -0.26 0.08", "Ga 41 (4 O) 3.89 -0.09 0.03", "In 15 (5 O) 3.90 0.18 0.14", "O 138 (InGaZn) 3.92 -0.43 -0.27", "Ga 47 (5 O) 3.98 0.00 -0.02"]}, "initial-state_shifts_in_r²SCAN_of_the_cell's_95_O": {"mean_change_from_the_perfect_film_of_the_12_within_4_Å_eV": 0.13, "greatest_eV": {"here": 0.91, "at_the_same_sites_in_the_perfect_film": 0.74}, "number_over_+0.8_eV": {"here": 1, "at_the_same_sites_in_the_perfect_film": 0}}, "rough_addition_to_the_shifts_beside_the_defect_if_it_were_alone,_with_no_background_or_free_carriers,_as_a_point_charge_in_the_film's_calculated_static_permittivity_eV": 0.25, "mean_seconds_for_one_hole_on_16_vCPUs,_with_the_last_two_starting_from_r²SCAN's_orbitals": {"the start in PBEsol": 288, "r²SCAN": 476, "LAK": 598, "HSE06": 2559}, "run_times": ["r²SCAN ground state, with core levels and field gradients, in VASP, 2 runs (168 atoms): 868 to 1,159 s each on 16 vCPUs (AMD EPYC).", "single points with a core hole in r²SCAN, then LAK, then HSE06, in VASP, 2 runs (168 atoms): 3,583 to 4,260 s each on 16 vCPUs (AMD EPYC, Intel Xeon).", "LAK ground state, with core levels and field gradients, in VASP (168 atoms): 1,037 s on 16 vCPUs (AMD EPYC).", "HSE06 ground state, with core levels and field gradients, in VASP (168 atoms): 3,492 s on 16 vCPUs (AMD EPYC)."]}